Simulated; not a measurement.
{"formula": "Ba2SrUO6", "space_group": "R-3", "property": "point defect", "of": {"defect": "O vacancy"}, "method": {"name": "r²SCAN supercell at one k-point, searched from several starting structures in PBEsol, corrected for its size, and set against HSE06's band edges", "program": "VASP 6.6.1, with our DFT code for the band edges and the permittivity, and pydefect 0.10.1 for the correction", "known_error": "Seven anion vacancies' levels were 0.6 eV from measured ones on average; formation energies were 0.5 eV off for Schottky and Frenkel pairs, nearly all in halides, and a like calculation of neutral oxygen vacancies was 0.8 eV off."}, "notes": ["Charges from +2 to 0 were calculated, in a supercell of 60 atoms whose images lie 10.7 Å apart. There, at one mean-value k-point, away from Γ, VASP relaxed eight defect structures with PBEsol, and then, with r²SCAN, the best at each charge that the defect held. A relaxation stops, often at its first step in the second functional, once it is predicted to gain under 4 meV more in the first or 8 meV in the second, and that gain is counted. One that runs out of steps may have up to 50 meV left. The size correction (after Kumagai and Oba) uses a static permittivity of 14 to 35 by axis.", "The band edges are HSE06's, by our DFT code, 4.2 eV apart. Aligned by the mean electrostatic potential, HSE06's valence-band top lies 0.78 eV below r²SCAN's, and its conduction-band bottom 0.91 eV above r²SCAN's, whose gap is 2.53 eV with the supercell's settings. These values leave out spin–orbit coupling, which narrows the ground state's gap by 0.32 eV. Unless it is said below, a deep level stays put while those edges move, so its depth changes by that edge's shift.", "Each charge's spin was chosen at a k-point that splits degenerate levels, and in PBEsol unless another came close there, so a higher one may be the true one.", "The remaining notes are on the crystal's structure and ground state.", "A real form can lie above another if it is made at high pressure or temperature. DFT can also misrank two forms, as r²SCAN puts rutile above anatase, and hcp Co above bcc.", "Where empty 5f levels set the gap, that in r²SCAN can be far narrower than a hybrid functional's, and we haven't tested it against measurement.", "With spin–orbit coupling a gap in r²SCAN is usually too narrow, so it needn't be nearer the real one than the gap without."], "caution": "Some of these results are doubtful; see the notes after them.", "structure": {"cell": {"a": 6.331, "c": 15.067}, "sites": [["Ba", "6c", 0, 0, 0.2539], ["Sr", "3a", 0, 0, 0], ["U", "3b", 0, 0, 0.5], ["O", "18f", 0.0352, 0.4366, 0.246]], "relaxed_in": "r²SCAN", "starting_structure": "a calculated one from the Materials Project"}, "values": {"stable_charges": null, "transition_levels": null, "formation_energy_with_fermi_level_at_valence_band_top_eV": null, "formation_energy_with_fermi_level_in_mid_gap_eV": null}, "ground_state": {"method": "r²SCAN", "program": "our DFT code", "energy_above_hull_meV_per_atom": 7, "magnetic_order": "none"}, "notes_on_the_results": {"notes": ["The defect's levels aren't settled, since the perfect crystal itself gains by the distortion that the defect sets off.", "What follows is what came out all the same, and none of it is settled. Started from the distortion around one of the defect's states, the perfect supercell falls by 0.12 eV in PBEsol, and each state's energy may hold a gain of that kind. As the Fermi level rises through the gap, the defect's charge goes from +2 to +1, then 0. (+2/+1) lies 2.38 eV above the valence-band top and 1.83 eV below the conduction-band bottom. (+1/0) lies 3.11 eV above the valence-band top and 1.10 eV below the conduction-band bottom.", "At a charge of +2, its nearest U (at first 2.09 Å away) moves about 0.05 Å outwards, and its nearest Sr (at first 2.47 Å away) moves about 0.15 Å outwards. At a charge of +1, with one unpaired electron and 80% of the atoms' spin on one U, its nearest U (at first 2.09 Å away) moves about 0.05 Å outwards, and its nearest Sr (at first 2.47 Å away) moves about 0.1 Å outwards. At a charge of 0, with two unpaired electrons and 70% of the atoms' spin on one U, its nearest U (at first 2.09 Å away) moves about 0.1 Å outwards, and its nearest Sr (at first 2.47 Å away) moves about 0.1 Å outwards.", "Formation energy, not settled: −0.34 eV with the Fermi level in mid-gap (−4.56 eV at the valence-band top and 0.93 eV at the conduction-band bottom), under the conditions of growth that favour the defect most, with a chemical potential, counted from the element at 0 K, of −4.05 eV for O, in equilibrium with solid BaO from the Materials Project, solid SrO from the Materials Project and solid Ba₃SrU₂O₉ (structure by analogy). Under the conditions that favour it least, it costs 2.95 eV more. Where the energy is below zero, the defect would form until it had moved the Fermi level.", "At a charge of +1 the defect can capture a hole from the valence-band top, which frees 2.38 eV. Its luminescence isn't settled, since its levels aren't, so these numbers are only for information. The atoms then move, by 3.2 amu^½ Å in mass-weighted distance, and give 0.69 eV to phonons, so the emission peaks at 1.69 eV. Of that relaxation, 0.33 eV is the correction for the cell's size, mostly for the ions' polarisation beyond it. The motion and its forces are only those within the cell. By the forces that set off that motion, the phonons' mean energy is 69 meV, and so the Huang–Rhys factor is 10. That makes the band 0.51 eV wide at half its height in the cold, and 0.55 eV at 300 K. The two states' parabolas cross 1.0 eV up, which is the classical barrier to capture without light. Any error in HSE06's gap passes into these energies.", "Much of the conduction-band bottom lies on U, whose 5f levels r²SCAN misplaces, so the defect's levels are less sure than usual. No run was made at a negative charge, since the search stops where PBEsol shows no level of the defect's own for more electrons, so such a state isn't ruled out.", "The remaining notes are on the crystal's structure and ground state.", "The crystal lies 7 meV per atom above another structure of this formula, one from the Materials Project in space group P2_1/c."]}, "run_times": {"this_property": ["Our DFT code, r²SCAN single point (10 atoms, 4×4×4 k-mesh): 6 s on 4 vCPUs (AMD EPYC).", "Our DFT code, HSE06 single point with band energies (10 atoms, 4×4×4 k-mesh, bands at 1 k-point): 36 s on 16 vCPUs (Intel Xeon).", "Our DFT code, r²SCAN single point with band energies (10 atoms, 5×5×5 k-mesh, bands at 4 k-points): 4 s on 4 vCPUs (AMD EPYC).", "Our DFT code, r²SCAN DFPT Γ-point phonons, permittivity and Born charges with their ground state (10 atoms, 98 k-points, 256-point k-mesh for the field's response in a reduced basis, 640-point k-mesh for the sum of the electric susceptibility): 6.8 min on 16 vCPUs (Intel Xeon).", "pydefect, finite-size charge corrections, 8 runs: 2 to 3 s each on 4 vCPUs (AMD EPYC), summing to 19 s.", "Its runs, timed or not, include those on the perfect crystal, and any on an element, but not those behind its hull of competing phases."]}}